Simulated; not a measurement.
{"fragment": "Rh(C2H4)2Cp", "formula": "RhC9H13", "covered_by": "(Cp)*, 3 in the cell, or 1.7 a nm²", "abbreviations": {"Cp": "cyclopentadienyl, C5H5"}, "face": "Rh(211)", "about": "Part of a network of reactions for the thermal atomic layer deposition of Rh on itself. The slab was cut from the crystal at rev-vdW-DF2's lattice (a = 3.811 Å), and is 8.4 Å thick, with its lowest 50% of atoms held. It has (111) terraces three atoms wide, between (100) steps. In rev-vdW-DF2's tests of this slab with Cl, CO and an adatom, a finer k-mesh than the energies' moved an energy of adsorption by up to 0.02 eV (1.3%), a wider cell (where the site was the same) by 0.006 eV (0.4%), and more held layers by 0.03 eV (1.7%), where the percentages are of those energies' mean size. The clean slab has no moment in rev-vdW-DF2, but r²SCAN+rVV10 has a magnetic state that is 2 meV an atom lower, which isn't used.", "method": "Plane-wave PAW DFT in our DFT code. rev-vdW-DF2 made the structures and vibrations, from starts that learned potentials proposed, and r²SCAN+rVV10, optB88-vdW and RPBE are single points on those structures. optB88-vdW is close kin to rev-vdW-DF2, so their agreement shows little. RPBE has no dispersion, so it binds large fragments too weakly, to the slab and to each other. A star marks what is adsorbed. Energies are electronic, with no zero-point energy unless they say so. PET-MAD ran with D3 dispersion. The slab is Rh120, with its lowest 60 atoms held, in a cell of 1.78 nm² by 25 Å, with a dipole correction. Its k-mesh is 2×2 shifted for structures and 2×2 shifted for energies, which are extrapolated from a Gaussian smearing of 0.2 eV. Each energy had a search for lower electronic states. rev-vdW-DF2's also tested for a magnet, and the other methods have spin only where it found one. In a bond or a structure the slab's atoms are marked (s) and the layer's (l), and z is from the slab's highest atom under the layer alone. Atoms count as bonded within 1.22 times the sum of their covalent radii plus 0.1 Å, and hollows of different stacking aren't told apart. Wavenumbers are with the slab held still, so by the reduced mass the stretch of a bond to one of its atoms is too low, by up to about half where that atom is much the lighter. The layer is held still too, so the stretch of a heavy atom's bond to one of its light atoms can be several times too low. The layer's copies are spectators, and whatever the equation names is added to them. Every structure has that same count, which stay whole on the slab but are arranged anew, and its energy is taken against the layer alone, as its own search arranged it, which needn't be the lowest way. What is added can squeeze the spectators into the rest of a small cell, which can cost more than on a wide face at this coverage. Only a metal atom that is added, bare or in a complex, may bond to spectators, and not if one of its ligands is their like. Any other bond to one counts as another species, and so as another step. Whether such a layer would form, or last at a process's temperature, isn't tested here.", "the_layer_alone_in_rev-vdW-DF2": {"copies_by_their_bonds": {"C to 1 Rh (×5)": 3}}, "known_errors": ["Against 9 binding energies of H, O and small molecules on Ru, Rh and Ir, derived from measurements, the mean absolute error was 0.33 eV (29% of the mean size) in rev-vdW-DF2, 0.49 (43%) in r²SCAN+rVV10, 0.33 (29%) in optB88-vdW and 0.29 (25%) in RPBE. In rev-vdW-DF2, all of them were too strong. RPBE's error is mostly that of NH₃ and two alkanes, which it binds too weakly or not at all. In rev-vdW-DF2, 7 differences between them of over 0.2 eV (0.61 on average) were 25% off, and 100% had the right sign. So rev-vdW-DF2 missed our pass mark (0.2 eV and 25%, with differences under 50% off and 85% right in sign). Trends between faces are barely tested. No measured case had a halogen, a precursor or a large ligand, or was on Mo or a compound.", "In all 26 whole reactions that were checked against tabulated enthalpies (of metal halides, carbonyls and RuO₄), all four methods put the way from the gaseous precursor to the film too far uphill, by a mean 1.6 to 1.9 eV a molecule (47% to 57% of the mean size). Their spread doesn't show this error, and how it's shared among the steps is unknown.", "That check is of clean faces. Among spectators only two values were checked, water's binding among O on Ru and CO's barrier to burning among O on Rh (with 0.44 of a layer, against the measured 0.5), and the mean absolute error was 0.18 eV (20% of the mean size) in rev-vdW-DF2, 0.33 (37%) in r²SCAN+rVV10, 0.18 (21%) in optB88-vdW and 0.27 (30%) in RPBE. These are too few for a pass.", "A lower arrangement may exist. A fragment that is no step's reactant has seldom had such a start.", "Of 161 random states and tops on covered faces, a search twice as long from another seed found one lower by over 0.1 eV for 29 (18%), by 1.12 eV at most, and only a higher one for 25. It found one for 1 of the 2 that had none.", "In 14 random cases with no spin in the narrower cells, VASP's r²SCAN+rVV10 gave the saddles' heights over their two ends within 0.008 eV of this program's on average (1.0% of their mean size), and 0.04 eV at worst."], "search": "The learned potential PET-MAD relaxed 56 starts, and then 32 changes to the lowest. The starts brought the free molecule down onto the layer or into a hole in it, or took its poses from the clean face, so a lower form may lie behind a barrier. One more had DFT's state on the clean face, held while the spectators settled. Another learned potential relaxed the lowest again. DFT relaxed 6 of the proposed structures.", "reaction": "Rh(C2H4)2Cp(g) → Rh(C2H4)2(Cp)*", "its_energy_eV": {"covered": {"rev-vdW-DF2": -2.68, "r²SCAN+rVV10": -3.27, "optB88-vdW": -2.55, "RPBE": 0.89, "range": "4.16 eV, 177% of their mean size (0.72 eV without RPBE)", "signs": "differ, but only by RPBE's"}, "clean": {"rev-vdW-DF2": -2.97, "r²SCAN+rVV10": -3.5, "optB88-vdW": -2.9, "RPBE": -0.26}}, "rise_from_the_clean_face_eV": {"rev-vdW-DF2": 0.3, "r²SCAN+rVV10": 0.22, "optB88-vdW": 0.36, "RPBE": 1.16, "range": "0.94 eV, 184% of their mean size (0.14 eV without RPBE)", "signs": "agree"}, "entrance": "PET-MAD pressed the molecule through the layer onto the slab and lifted it off in several ways, and DFT relaxed only the highest point of the lowest one or two, with the height of its centre held and springs that keep its bonds from stretching far, which can raise it. A point whose layer then moved by over 0.8 Å is passed over, so the easiest way in may be lower. It lay 5.0 Å from the slab, and at -0.27 eV against the free molecule in rev-vdW-DF2. So no clear barrier over the gas was seen, but the potential may hide one further in.", "in_rev-vdW-DF2": {"bonded": "Rh to 5 Rh; C to 1 Rh (×5)", "bonded_on_the_clean_face": "Rh to 5 Rh; C to 1 Rh (×5)", "bonds_to_the_slab_Å": {"Rh1–Rh(s)": [2.69, 2.72, 2.75, 2.76, 2.81], "C8–Rh(s)": [2.12], "C16–Rh(s)": [2.2], "C18–Rh(s)": [2.03], "C20–Rh(s)": [2.23], "C22–Rh(s)": [2.12]}, "own_bonds_Å": {"Rh1–C2": 2.16, "Rh1–C5": 2.18, "C2–C5": 1.4, "Rh1–C11": 2.22, "C8–C11": 1.46, "Rh1–C14": 2.17, "C14–C16": 1.48, "C16–C18": 1.48, "C18–C20": 1.49, "C14–C22": 1.5, "C20–C22": 1.49}, "bader_charge_e": -0.38, "bader_charges_e": {"Rh1": 0.29, "C2": -0.09, "C5": -0.1, "C8": -0.12, "C11": -0.09, "C14": -0.07, "C16": -0.1, "C18": -0.1, "C20": -0.1, "C22": -0.09}, "work_function_eV": {"the_layer_alone": 4.18, "with_it": 3.93}, "wavenumbers_cm-1": "83 93 103 120 130 154 168 179 197 210 234 310 319 341 348 362 403 442 465 555 572 577 647 727 732 735 736 751 781 806 853 886 890 898 901 909 924 927 942 959 1012 1016 1045 1080 1150 1184 1190 1200 1205 1208 1266 1283 1360 1383 1432 1457 2841 2920 2927 2936 2949 2978 2981 3003 3005 3008 3049 3081 3095", "to_the_nearest_spectators_Å": ["H10–H(l) 1.88", "H3–H(l) 2.04", "H9–H(l) 2.63"], "structure_Å": "Rh1 0.00 0.00 0.94; C2 1.29 -1.51 1.80; H3 2.06 -1.86 1.09; H4 0.69 -2.33 2.20; C5 1.51 -0.31 2.49; H6 1.07 -0.14 3.48; H7 2.39 0.30 2.26; C8 -2.58 -1.17 2.01; H9 -3.42 -0.45 2.01; H10 -2.92 -2.16 2.35; C11 -1.33 -0.69 2.59; H12 -0.77 -1.46 3.12; H13 -1.40 0.22 3.19; C14 -0.15 1.98 1.81; H15 0.21 1.73 2.82; C16 -1.61 2.26 1.75; H17 -2.26 1.83 2.52; C18 -1.79 3.70 1.45; H19 -2.34 4.32 2.17; C20 -0.49 4.19 0.93; H21 -0.25 5.25 1.14; C22 0.55 3.17 1.22; H23 1.42 3.52 1.81; Rh(s) -0.26 1.42 -1.46; Rh(s) 0.28 -1.24 -1.46; Rh(s) 2.10 0.54 -0.76; Rh(s) -2.36 1.08 0.04; Rh(s) -1.95 -1.62 0.04; Rh(s) -3.08 3.62 -0.11; Rh(s) -0.81 4.10 -1.27; Rh(s) 1.56 3.15 -0.65; H(l) -3.33 -3.97 2.01; H(l) 3.62 -2.52 2.22; H(l) -5.95 -0.57 1.33"}, "doubts": ["Some of these results are doubtful; see the notes after them."], "notes_on_the_results": {"doubts": ["Rh(C2H4)2(Cp)* has a ring that lies on the surface, and holds its Rh by only one carbon, so it's well on the way to splitting.", "In rev-vdW-DF2 2 of 6 starts of Rh(C2H4)2(Cp)* didn't stay as they were. The lowest of those became Rh(C2H4)(Cp)* + C2H4*, 0.33 eV below the given state, which may be short-lived.", "Rh(C2H4)2(Cp)* on the clean face has a ring that lies on the slab, and holds its Rh by only one carbon, so it's well on the way to splitting.", "In rev-vdW-DF2 3 of 4 starts of Rh(C2H4)2(Cp)* on the clean face didn't stay as they were. The lowest of those became Rh(C2H4)* + (Cp)* + C2H4*, 1.59 eV below the given state, which may be short-lived."]}, "run_times": ["a search for a fragment's layers with the learned potential PET-MAD (220 atoms): 8,551 s on 16 vCPUs (AMD EPYC).", "anneals by molecular dynamics, and relaxations with a learned potential, and not DFT (150 atoms): 144 s on one shared H100.", "relaxations with a learned potential, and not DFT, 2 runs (150 to 173 atoms): 2 to 3 s each on one shared H100.", "rev-vdW-DF2 relaxation of a slab in our DFT code, 11 runs (150 to 173 atoms): 345 to 2,174 s each on 16 vCPUs (AMD EPYC, Intel Xeon).", "rev-vdW-DF2 single point on a slab in our DFT code, with a search for lower electronic states, 7 runs (150 to 173 atoms): 96 to 1,121 s each on 16 vCPUs (AMD EPYC, Intel Xeon).", "a search for a fragment's poses with the learned potential PET-MAD (143 atoms): 2,230 s on 16 vCPUs (AMD EPYC).", "a search for a fragment's poses among spectators with the learned potential PET-MAD (173 atoms): 2,167 s on 16 vCPUs (Intel Xeon).", "a search for spectators' places around a held fragment with the learned potential PET-MAD (173 atoms): 383 s on 16 vCPUs (AMD EPYC).", "r²SCAN+rVV10 single point on a slab in our DFT code, with a search for lower electronic states, 4 runs (150 to 173 atoms): 335 to 518 s each on 16 vCPUs (AMD EPYC, Intel Xeon).", "optB88-vdW single point on a slab in our DFT code, with a search for lower electronic states, 4 runs (150 to 173 atoms): 108 to 303 s each on 16 vCPUs (AMD EPYC, Intel Xeon).", "RPBE single point on a slab in our DFT code, with a search for lower electronic states, 4 runs (150 to 173 atoms): 78 to 133 s each on 16 vCPUs (AMD EPYC, Intel Xeon).", "rev-vdW-DF2 force constants of an adsorbate by finite differences in our DFT code, 4 runs (173 atoms): 1,973 to 2,515 s each on 16 vCPUs (AMD EPYC, Intel Xeon).", "rev-vdW-DF2 relaxation with a molecule's height held in our DFT code, with the learned potential PET-MAD choosing the steps, 2 runs (173 atoms): 1,052 to 1,191 s each on 16 vCPUs (AMD EPYC)."]}